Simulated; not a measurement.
{"formula": "Ba2LaAlTe5", "space_group": "Cmc2_1", "property": "refractive index and optical absorption", "method": {"name": "r²SCAN+rVV10 by independent particles, moved to HSE06's gap, without excitons, local fields, phonons or spin–orbit coupling", "program": "dft", "known_error": "In our tests on 54 crystals with direct gaps over 1.2 eV, it missed the refractive index measured below the gap by 3% on average, while Abbe numbers were about a quarter too high, and absorption near the edge was often only half the measured."}, "notes": ["If p, d or f levels of Te form a band edge, spin–orbit coupling mixes them, which can brighten a weak or forbidden transition, though not one that parity forbids, and can shrink the spread between polarisations. r²SCAN+rVV10 misplaces the f levels of La, so the transitions from or to them are unreliable.", "The onsets share the error of HSE06's gap. In our tests on 150 semiconductors to which it gave 1 to 4 eV, HSE06 missed the measured gap by 0.3 eV on average, and was up to about 1 eV too narrow in ionic ones.", "The remaining notes are on the crystal's structure and ground state.", "The gap in r²SCAN+rVV10 is typically 20 to 30% too narrow, by our tests.", "With spin–orbit coupling a gap in r²SCAN+rVV10 is usually too narrow, so it needn't be nearer the real one than the gap without."], "caution": "Some of these results are doubtful; see the notes after them.", "values": {"refractive_index_at_long_wavelengths": 2.62, "electronic_permittivity": 6.89, "refractive_index_at_589_nm": 2.93, "refractive_index_at_589_nm_by_polarisation": {"along a": 3.01, "along b": 2.85, "along c": 2.93}, "birefringence_at_long_wavelengths": 0.056, "birefringence_at_589_nm": 0.169, "abbe_number": null, "onset_of_direct_absorption_at_1_per_μm_eV": 1.92, "onset_above_band_gap_eV": 0.28, "onset_of_direct_absorption_at_10_per_μm_eV": 3.14, "direct_absorption_at_589_nm_per_μm": 1.8, "efficiency_of_an_ideal_solar_cell_0.5_μm_thick_by_direct_absorption_percent": 21.4}, "structure": {"cell": {"a": 4.556, "b": 20.293, "c": 14.33}, "sites": [["Ba", "4a", 0, 0.1202, 0], ["Ba", "4a", 0, 0.1218, 0.3522], ["La", "4a", 0, 0.2001, 0.6579], ["Al", "4a", 0, 0.442, 0.268], ["Te", "4a", 0, 0.0348, 0.6665], ["Te", "4a", 0, 0.299, 0.0056], ["Te", "4a", 0, 0.3159, 0.3202], ["Te", "4a", 0, 0.3533, 0.6757], ["Te", "4a", 0, 0.4977, 0.9256]], "relaxed_in": "r²SCAN+rVV10", "starting_structure": "a calculated one from the Alexandria database"}, "ground_state": {"method": "r²SCAN+rVV10", "program": "dft", "energy_above_hull_meV_per_atom": 14, "magnetic_order": "none"}, "notes_on_the_results": {"notes": ["Every transition is moved up by 0.31 eV, which makes the least direct gap 1.65 eV, as in HSE06. That is also its band gap.", "The transition across r²SCAN+rVV10's least direct gap, at Γ, is weak: its Kane energy 2|p|²/m is 0.39 eV, as a mean over polarisations (0.00 along a, 1.2 along b and 0.00 along c). The first transition at that point whose mean Kane energy is 1 eV or more lies 0.76 eV higher.", "Some polarisation reaches 1 per μm at 1.86 eV, and at 2.16 eV all of them do, a spread of 0.29 eV. By axis, it is first reached at 2.16 eV along a, 1.90 eV along b and 1.86 eV along c.", "Up to 9 eV, the mean ε₂, smoothed by 0.1 eV, has a peak of 11 at 5.4 eV.", "Light of 589 nm lies above the direct gap, so the index there is the real part of a complex one, which we haven't tested and which can change fast with the wavelength. The mean index rises by 0.2058 from 656 to 486 nm, for an Abbe number of 9.4, which doesn't count, since the crystal absorbs at or near those wavelengths.", "Sunlight (AM1.5G) offers 24.2 mA/cm² above the band gap of 1.65 eV, of which a film 500 nm thick on a mirror, with no reflection at its front, absorbs 17.3. With only the radiative loss of a perfect absorber with that gap, a film's efficiency would be 21.4%.", "Spin–orbit coupling, which is left out, narrows the least direct gap by 0.24 eV, and may move the onsets by as much. The absorption at 589 nm could then be much stronger."]}, "run_times": {"this_property": ["HSE06 single point with band energies (18 atoms, 24 k-points, bands at 2 k-points): 45 s on 32 vCPUs (AMD EPYC).", "r²SCAN+rVV10 single point with independent-particle optics (18 atoms, 24 k-points, 270 bands, k·p interpolation between the k-points): 4.4 min on 4 vCPUs (AMD EPYC).", "r²SCAN+rVV10 single point with independent-particle optics (18 atoms, 24 k-points, 1 k-point for the optics, 75 empty bands): 2.3 min on 4 vCPUs (AMD EPYC).", "Together these used 51 vCPU-minutes."]}}